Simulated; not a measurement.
{"material": "amorphous Sc₀.₉Sn₀.₁O₁.₅₅ on monolayer WS₂", "family": "amorphous insulators on monolayer channels", "design": {"channel": "WS2", "host": "Sc", "guest": "Sn", "share": 0.1, "nitrogen": 0}, "what": "one periodic stack of amorphous Sc₀.₉Sn₀.₁O₁.₅₅ and monolayer WS₂, with two interfaces", "formula": "Sc42Sn5W12H8O77S24", "method": "A stack is periodic, with one perfect trigonal prismatic sheet of 12 formula units between the two faces of a film of the insulator. The film was melted and quenched alone by the learned potential PET-MAD, with every mass set to 25 u, and four hydrogens on each face, which extra anions balance (two H₂O in an oxide). Restraints kept it within 21 Å, the anions apart, and each hydrogen on an anion near its face. That potential, with D3's dispersion, laid the sheet on the film and set the stack's height. Then r²SCAN+rVV10 relaxed its atoms for up to about eight steps at Γ, and r²SCAN at one other k-point lined up the sheet and the film's middle by the potentials at their atoms. The insulator's edges are medians over 6 cells of the glass alone, which PET-MAD quenched and r²SCAN relaxed. They are from PBE0 with 1/ε∞ of exact exchange, in one snapshot of PET-MAD's zero-point and 300 K vibrations. The sheet is cut from the 2H crystal, as r²SCAN+rVV10 relaxes that. Its edges are the free sheet's in HSE06, each moved as spin–orbit coupling moves r²SCAN's. The code is our DFT code, but for the crystal, the spin–orbit shifts and the glass's ε∞, which are VASP's.", "check_against_measurements": {"summary": "This method failed its check, against 20 barriers for holes by photoemission on MoS₂ and WS₂ of one or more layers. A change of insulator was 1.31 eV off (root mean square), where 0.5 was allowed and predicting no change gives 1.28. The values were 1.0 eV off, and the worst, one each of TiO₂ and ZnO, 2.5 eV. Three changes of channel on silica were 0.95 eV off, against 0.57. Six conduction edges by internal photoemission were from 0.4 eV too low to 1.4 eV too high. These figures are from before hydrogen was tethered to the anions in the melt. The channel's gap, which the barrier for electrons subtracts, is unchecked, as are the density, the permittivity and the bonds.", "properties": {}}, "caveats": ["The barriers rest on the dipoles of the film's faces, which the potential and the assumed amount of hydrogen set, and the standard errors leave that out. The potential feels no long-range field, and nothing keeps a film unpolarised. So a stack's barriers are for the film's middle, between faces whose own can differ by 2 eV. An insulator that is grown on a sheet may meet it quite differently, and its screening of the sheet's gap isn't included.", "A stack has a gap if r²SCAN gives it over 0.3 eV at its one k-point. The others are averaged in, and the mean is unsound if they are the majority.", "By our own rule, a cell is partly crystallised if its cations' strongest Bragg peak is over half a perfect crystal's. Glassy ones have 0.15 to 0.4 of it, and some lie between.", "The hybrid's gaps of these glasses can miss those of real films by about 2 eV either way. Silica's is 9.9 eV against a measured 8.9 (Afanas'ev and Stesmans, 2000).", "The quick quench leaves defects in some films, such as molecules of water, or silicon with under four anions."], "this_stack": {"electron_barrier_ev": 2.675, "hole_barrier_ev": 0.651, "r2scan_gap_at_one_k_point_ev": 0.859}, "mean_of_all_stacks": {"electron_barrier_ev": 2.176, "hole_barrier_ev": 1.15, "percent_with_a_gap": 75.0}, "partly_crystallised": false, "strongest_bragg_peak_of_the_cations": 0.268, "closest_pair_across_without_hydrogen": {"atoms": "S–O", "angstrom": 2.65}, "hydrogens_on_no_anion": 0, "oxygens_with_two_or_more_hydrogens": 0, "quench_ps": 14.4, "structure_from_learned_potential": {"lattice_angstrom": [[10.97, 0.0, 0.0], [-5.485, 9.5, 0.0], [0.0, 0.0, 24.328]], "sites_fractional": [["W", 0.1597, 0.6766, 0.0671], ["S", 0.8258, 0.3424, 0.0032], ["S", 0.825, 0.3469, 0.1309], ["W", 0.3243, 0.0088, 0.0674], ["S", 0.9935, 0.678, 0.0024], ["S", 0.9921, 0.6757, 0.1306], ["W", 0.1582, 0.1768, 0.0689], ["S", 0.8252, 0.8449, 0.0034], ["S", 0.8247, 0.8423, 0.1322], ["W", 0.3252, 0.5097, 0.0682], ["S", 0.9914, 0.1765, 0.0047], ["S", 0.9903, 0.1775, 0.1333], ["W", 0.4901, 0.841, 0.0682], ["S", 0.1584, 0.5084, 0.0036], ["S", 0.1584, 0.5108, 0.1324], ["W", 0.4911, 0.3426, 0.0672], ["S", 0.1582, 0.0112, 0.0037], ["S", 0.1584, 0.0095, 0.1323], ["W", 0.6587, 0.6771, 0.0673], ["S", 0.3239, 0.3425, 0.004], ["S", 0.327, 0.3441, 0.1326], ["W", 0.8253, 0.0101, 0.0689], ["S", 0.4913, 0.6759, 0.0035], ["S", 0.4931, 0.6764, 0.1322], ["W", 0.6587, 0.1775, 0.0679], ["S", 0.3259, 0.8433, 0.0031], ["S", 0.3245, 0.843, 0.132], ["W", 0.8263, 0.5115, 0.0661], ["S", 0.4922, 0.1764, 0.0032], ["S", 0.4914, 0.1752, 0.1307], ["W", 0.9922, 0.8435, 0.0676], ["S", 0.6574, 0.5098, 0.0026], ["S", 0.6601, 0.5108, 0.13], ["W", 0.992, 0.3439, 0.0683], ["S", 0.6573, 0.009, 0.006], ["S", 0.6571, 0.0098, 0.1322], ["Sc", 0.1819, 0.4766, 0.4391], ["O", 0.9886, 0.3706, 0.5887], ["O", 0.1874, 0.991, 0.6276], ["O", 0.0119, 0.6586, 0.6072], ["Sc", 0.8374, 0.9548, 0.8382], ["O", 0.0462, 0.746, 0.7149], ["Sc", 0.9932, 0.2069, 0.5366], ["O", 0.9568, 0.7865, 0.4066], ["O", 0.403, 0.1748, 0.4186], ["Sc", 0.3425, 0.0018, 0.4694], ["O", 0.5254, 0.1629, 0.3219], ["Sc", 0.4671, 0.8091, 0.7639], ["O", 0.4574, 0.4073, 0.4893], ["O", 0.405, 0.894, 0.2747], ["O", 0.9107, 0.2268, 0.6847], ["Sc", 0.2449, 0.2305, 0.4583], ["O", 0.3046, 0.6107, 0.7872], ["O", 0.4392, 0.201, 0.6855], ["Sc", 0.3115, 0.0991, 0.3448], ["O", 0.674, 0.6701, 0.5317], ["Sc", 0.4855, 0.5172, 0.4143], ["Sc", 0.1523, 0.2688, 0.33], ["O", 0.7689, 0.0591, 0.8914], ["O", 0.7642, 0.6056, 0.6583], ["O", 0.3146, 0.2535, 0.2961], ["O", 0.6191, 0.6178, 0.251], ["O", 0.4531, 0.5673, 0.3335], ["Sn", 0.1172, 0.3573, 0.6474], ["Sc", 0.7294, 0.8721, 0.5761], ["Sc", 0.5811, 0.0041, 0.3274], ["Sc", 0.8449, 0.4224, 0.4865], ["Sc", 0.2245, 0.1433, 0.6842], ["O", 0.4951, 0.6815, 0.7081], ["O", 0.2485, 0.344, 0.7025], ["O", 0.5021, 0.4226, 0.5995], ["O", 0.5813, 0.1511, 0.5781], ["O", 0.2602, 0.8904, 0.4003], ["O", 0.1536, 0.1103, 0.3844], ["O", 0.5584, 0.3425, 0.2305], ["O", 0.6104, 0.8282, 0.8312], ["O", 0.4585, 0.9229, 0.4931], ["O", 0.3415, 0.8357, 0.7066], ["O", 0.8711, 0.6205, 0.4859], ["Sc", 0.1466, 0.644, 0.7598], ["O", 0.9509, 0.4865, 0.7571], ["Sc", 0.13, 0.5834, 0.569], ["O", 0.7036, 0.9158, 0.4919], ["O", 0.8584, 0.9765, 0.3992], ["Sc", 0.5819, 0.3974, 0.6708], ["O", 0.747, 0.1929, 0.2196], ["Sc", 0.9158, 0.5606, 0.6779], ["O", 0.8297, 0.7519, 0.3139], ["O", 0.0372, 0.048, 0.7232], ["O", 0.1043, 0.1855, 0.6082], ["Sc", 0.7958, 0.5985, 0.3747], ["O", 0.4705, 0.8118, 0.3638], ["O", 0.1509, 0.5527, 0.6763], ["Sn", 0.8467, 0.0289, 0.7156], ["O", 0.8611, 0.2342, 0.4831], ["Sc", 0.8299, 0.8347, 0.4622], ["Sc", 0.6311, 0.7495, 0.3188], ["O", 0.5904, 0.4344, 0.3676], ["O", 0.3151, 0.1402, 0.5243], ["O", 0.7483, 0.3509, 0.6802], ["O", 0.6372, 0.2159, 0.7871], ["O", 0.1568, 0.9086, 0.3071], ["Sc", 0.379, 0.7, 0.6429], ["Sc", 0.6534, 0.0847, 0.5114], ["O", 0.8192, 0.4967, 0.2935], ["Sc", 0.6959, 0.7037, 0.7091], ["O", 0.0494, 0.3428, 0.28], ["Sc", 0.848, 0.1504, 0.406], ["O", 0.2813, 0.5121, 0.5947], ["Sc", 0.8731, 0.1481, 0.265], ["O", 0.1411, 0.7813, 0.8166], ["O", 0.7931, 0.2181, 0.3278], ["O", 0.4414, 0.9478, 0.8118], ["O", 0.0314, 0.3255, 0.3876], ["O", 0.635, 0.0705, 0.4106], ["O", 0.8221, 0.8388, 0.7687], ["O", 0.4043, 0.6212, 0.4704], ["O", 0.1329, 0.6083, 0.3867], ["O", 0.0143, 0.9494, 0.8526], ["O", 0.2824, 0.3814, 0.4009], ["Sc", 0.4437, 0.0685, 0.7424], ["Sn", 0.4599, 0.5498, 0.5455], ["Sc", 0.5259, 0.8264, 0.4443], ["O", 0.6314, 0.2619, 0.4802], ["Sc", 0.9846, 0.9421, 0.3484], ["Sc", 0.0763, 0.7227, 0.4467], ["Sc", 0.9871, 0.4447, 0.3328], ["O", 0.0051, 0.0844, 0.2929], ["O", 0.8275, 0.4359, 0.4017], ["O", 0.5602, 0.496, 0.7376], ["Sc", 0.823, 0.6344, 0.5648], ["O", 0.0739, 0.5525, 0.4914], ["Sc", 0.3822, 0.4982, 0.7492], ["O", 0.1535, 0.8677, 0.5058], ["Sc", 0.0572, 0.8954, 0.7707], ["Sc", 0.7713, 0.2529, 0.6118], ["O", 0.6408, 0.9959, 0.7358], ["Sc", 0.6453, 0.0617, 0.8241], ["Sc", 0.189, 0.8222, 0.6493], ["O", 0.1216, 0.6226, 0.2813], ["O", 0.6726, 0.7012, 0.4072], ["O", 0.5255, 0.7356, 0.5894], ["Sn", 0.8188, 0.6531, 0.2412], ["Sc", 0.4932, 0.4353, 0.2935], ["O", 0.0408, 0.0718, 0.4937], ["Sc", 0.6123, 0.2622, 0.3979], ["O", 0.7645, 0.8773, 0.6599], ["O", 0.8582, 0.1193, 0.7937], ["O", 0.7032, 0.946, 0.2896], ["O", 0.7865, 0.0858, 0.5771], ["Sc", 0.6908, 0.2893, 0.2696], ["O", 0.9093, 0.8564, 0.5598], ["O", 0.1681, 0.3474, 0.4991], ["O", 0.2858, 0.7705, 0.5944], ["Sc", 0.2623, 0.7714, 0.3361], ["Sn", 0.116, 0.0008, 0.5539], ["O", 0.2523, 0.0367, 0.7518], ["O", 0.7633, 0.42, 0.5665], ["Sc", 0.5264, 0.2898, 0.5438], ["Sc", 0.8191, 0.2905, 0.7468], ["H", 0.3892, 0.9227, 0.2395], ["H", 0.4701, 0.2616, 0.2204], ["H", 0.1467, 0.9096, 0.2679], ["H", 0.1461, 0.5945, 0.2477], ["H", 0.7334, 0.0333, 0.9283], ["H", 0.2365, 0.8442, 0.8295], ["H", 0.0668, 0.9448, 0.8831], ["H", 0.5555, 0.792, 0.8643]]}, "structure_after_r2scan": {"lattice_angstrom": [[10.97, 0.0, 0.0], [-5.485, 9.5, 0.0], [0.0, 0.0, 24.328]], "sites_fractional": [["W", 0.0813, 0.6638, 0.0746], ["S", 0.7485, 0.3316, 0.0087], ["S", 0.7475, 0.331, 0.137], ["W", 0.2463, 0.9959, 0.0728], ["S", 0.9148, 0.665, 0.01], ["S", 0.912, 0.6646, 0.1387], ["W", 0.0823, 0.1642, 0.073], ["S", 0.7486, 0.8318, 0.0086], ["S", 0.7456, 0.8314, 0.1381], ["W", 0.2475, 0.4976, 0.0734], ["S", 0.9159, 0.1661, 0.0093], ["S", 0.9163, 0.1638, 0.1376], ["W", 0.414, 0.8309, 0.0728], ["S", 0.0808, 0.4986, 0.0094], ["S", 0.0818, 0.4966, 0.1388], ["W", 0.4141, 0.3311, 0.0723], ["S", 0.0798, 0.9965, 0.0085], ["S", 0.0819, 0.9983, 0.1381], ["W", 0.5806, 0.6649, 0.0725], ["S", 0.2473, 0.3316, 0.0084], ["S", 0.2486, 0.331, 0.1377], ["W", 0.7477, 0.9982, 0.0734], ["S", 0.4134, 0.664, 0.0083], ["S", 0.4149, 0.665, 0.1378], ["W", 0.5814, 0.1642, 0.0731], ["S", 0.2453, 0.8284, 0.0088], ["S", 0.2492, 0.832, 0.1383], ["W", 0.7458, 0.4972, 0.0732], ["S", 0.4137, 0.1631, 0.0083], ["S", 0.4126, 0.1626, 0.1364], ["W", 0.9137, 0.8323, 0.074], ["S", 0.5812, 0.4981, 0.0078], ["S", 0.5779, 0.4979, 0.1362], ["W", 0.9149, 0.3316, 0.0739], ["S", 0.5807, 0.9977, 0.0086], ["S", 0.5806, 0.9974, 0.1374], ["Sc", 0.2019, 0.4834, 0.437], ["O", 0.0102, 0.3738, 0.5867], ["O", 0.209, 0.9973, 0.626], ["O", 0.0322, 0.6634, 0.6049], ["Sc", 0.8524, 0.9485, 0.8375], ["O", 0.0654, 0.7474, 0.713], ["Sc", 0.0138, 0.213, 0.5346], ["O", 0.9874, 0.8089, 0.4098], ["O", 0.4247, 0.1828, 0.4165], ["Sc", 0.3665, 0.0107, 0.4685], ["O", 0.5448, 0.1659, 0.3195], ["Sc", 0.4888, 0.8111, 0.7622], ["O", 0.4793, 0.4156, 0.4869], ["O", 0.4278, 0.897, 0.2736], ["O", 0.9356, 0.2307, 0.6844], ["Sc", 0.2658, 0.236, 0.4549], ["O", 0.3256, 0.6128, 0.7844], ["O", 0.4606, 0.2039, 0.686], ["Sc", 0.3339, 0.1008, 0.344], ["O", 0.6937, 0.6744, 0.5336], ["Sc", 0.5036, 0.5243, 0.4142], ["Sc", 0.174, 0.2733, 0.3266], ["O", 0.7737, 0.0424, 0.8941], ["O", 0.7841, 0.6074, 0.6542], ["O", 0.3392, 0.2585, 0.2949], ["O", 0.6515, 0.627, 0.2481], ["O", 0.4794, 0.5764, 0.3284], ["Sn", 0.1381, 0.359, 0.6456], ["Sc", 0.7488, 0.8764, 0.5762], ["Sc", 0.6041, 0.0076, 0.3249], ["Sc", 0.8676, 0.4248, 0.4837], ["Sc", 0.2473, 0.1454, 0.6846], ["O", 0.5174, 0.6847, 0.7059], ["O", 0.2711, 0.3476, 0.6999], ["O", 0.5207, 0.4233, 0.598], ["O", 0.6029, 0.1602, 0.5759], ["O", 0.2852, 0.8975, 0.3989], ["O", 0.1753, 0.1172, 0.3815], ["O", 0.576, 0.3449, 0.2295], ["O", 0.6282, 0.8223, 0.8284], ["O", 0.4827, 0.9313, 0.4911], ["O", 0.3602, 0.8356, 0.7058], ["O", 0.8795, 0.6181, 0.4777], ["Sc", 0.1676, 0.6462, 0.7576], ["O", 0.9713, 0.4886, 0.755], ["Sc", 0.1505, 0.5882, 0.5681], ["O", 0.7282, 0.9267, 0.4908], ["O", 0.8816, 0.9873, 0.3954], ["Sc", 0.6024, 0.3993, 0.6696], ["O", 0.7405, 0.1581, 0.2191], ["Sc", 0.9367, 0.5635, 0.6758], ["O", 0.859, 0.7423, 0.3181], ["O", 0.0579, 0.0512, 0.7229], ["O", 0.1245, 0.1881, 0.6041], ["Sc", 0.8161, 0.6114, 0.3947], ["O", 0.4971, 0.8154, 0.3623], ["O", 0.1705, 0.5554, 0.6733], ["Sn", 0.8679, 0.0321, 0.7157], ["O", 0.8834, 0.2403, 0.4803], ["Sc", 0.869, 0.8689, 0.4634], ["Sc", 0.6578, 0.7582, 0.3241], ["O", 0.6192, 0.4476, 0.3666], ["O", 0.3353, 0.1489, 0.5215], ["O", 0.7687, 0.3531, 0.6783], ["O", 0.6575, 0.2168, 0.7867], ["O", 0.1786, 0.9112, 0.3054], ["Sc", 0.3981, 0.7038, 0.6421], ["Sc", 0.6762, 0.0921, 0.5096], ["O", 0.8562, 0.4834, 0.2747], ["Sc", 0.7175, 0.7063, 0.7064], ["O", 0.0695, 0.3444, 0.2754], ["Sc", 0.8695, 0.1605, 0.4025], ["O", 0.3018, 0.5147, 0.593], ["Sc", 0.894, 0.1457, 0.2626], ["O", 0.1623, 0.7831, 0.8149], ["O", 0.8147, 0.2237, 0.3231], ["O", 0.4621, 0.9477, 0.811], ["O", 0.0547, 0.3319, 0.3833], ["O", 0.6572, 0.0782, 0.4074], ["O", 0.8415, 0.84, 0.7671], ["O", 0.4226, 0.6263, 0.4679], ["O", 0.1541, 0.6142, 0.385], ["O", 0.0307, 0.9453, 0.8515], ["O", 0.3057, 0.3898, 0.3969], ["Sc", 0.4654, 0.0695, 0.7418], ["Sn", 0.4806, 0.5539, 0.5456], ["Sc", 0.5501, 0.8321, 0.4438], ["O", 0.653, 0.2672, 0.4772], ["Sc", 0.0098, 0.9493, 0.3468], ["Sc", 0.1055, 0.7349, 0.4455], ["Sc", 0.0088, 0.4489, 0.3287], ["O", 0.0294, 0.0862, 0.2885], ["O", 0.8492, 0.4388, 0.3971], ["O", 0.5834, 0.5006, 0.7357], ["Sc", 0.8443, 0.6395, 0.5632], ["O", 0.093, 0.5599, 0.4897], ["Sc", 0.4048, 0.502, 0.7471], ["O", 0.1773, 0.8762, 0.5054], ["Sc", 0.0753, 0.8948, 0.7693], ["Sc", 0.7932, 0.2586, 0.6098], ["O", 0.6622, 0.0, 0.7345], ["Sc", 0.6646, 0.063, 0.8243], ["Sc", 0.2095, 0.8277, 0.6483], ["O", 0.1486, 0.6295, 0.2792], ["O", 0.693, 0.7126, 0.4088], ["O", 0.5442, 0.7414, 0.5878], ["Sn", 0.8336, 0.638, 0.2496], ["Sc", 0.5158, 0.4374, 0.2945], ["O", 0.0594, 0.075, 0.4904], ["Sc", 0.6345, 0.2675, 0.395], ["O", 0.7882, 0.8829, 0.6587], ["O", 0.8748, 0.1157, 0.7952], ["O", 0.731, 0.9478, 0.2914], ["O", 0.8075, 0.0921, 0.5754], ["Sc", 0.7042, 0.2771, 0.2638], ["O", 0.9317, 0.8635, 0.5556], ["O", 0.1876, 0.3508, 0.4953], ["O", 0.3055, 0.7747, 0.5933], ["Sc", 0.2876, 0.7746, 0.3356], ["Sn", 0.139, 0.0116, 0.5531], ["O", 0.2711, 0.0335, 0.7497], ["O", 0.7891, 0.4277, 0.5627], ["Sc", 0.5484, 0.2969, 0.5414], ["Sc", 0.8382, 0.2923, 0.7452], ["H", 0.4078, 0.9377, 0.2424], ["H", 0.4812, 0.2657, 0.2261], ["H", 0.1735, 0.9175, 0.266], ["H", 0.1746, 0.5957, 0.2474], ["H", 0.727, 0.0029, 0.9284], ["H", 0.259, 0.8469, 0.8265], ["H", 0.0819, 0.9281, 0.8794], ["H", 0.5719, 0.7906, 0.8613]]}, "definitions": "The barrier for holes is the channel's valence edge less the insulator's, and that for electrons is the insulator's conduction edge less the channel's. By our own rule, the glass's valence edge passes over one filled level for every 20 anions, which in oxides usually puts it 0.2 to 0.7 eV under the highest, and with nitrogen can put it further. Its conduction edge passes over up to as many empty levels that are spread over fewer than ten atoms.", "run_times": ["r²SCAN and HSE06 on the channel in our DFT code, 2 runs (3 to 12 atoms): 22 to 28 s each on 16 vCPUs (AMD EPYC, Intel Xeon).", "melt, quench and vibrations of the glass with PET-MAD, 6 runs (107 atoms): 2,195 to 3,935 s each on 4 vCPUs (AMD EPYC).", "r²SCAN relaxation of the glass in our DFT code, 6 runs (107 atoms): 68 to 383 s each on 16 vCPUs (AMD EPYC).", "levels of the glass in our DFT code, once with HSE06 and twice with dielectric-dependent PBE0, 6 runs (107 atoms): 268 to 546 s each on 16 vCPUs (AMD EPYC, Intel Xeon).", "melt and quench of the film with PET-MAD, 16 runs (132 atoms): 838 to 2,862 s each on 4 vCPUs (AMD EPYC, Intel Xeon).", "relaxation of the sheet on the film with PET-MAD and D3, 16 runs (168 atoms): 431 to 943 s each on 4 vCPUs (AMD EPYC).", "r²SCAN+rVV10 relaxation of the stack in our DFT code, 16 runs (168 atoms): 78 to 245 s each on 16 vCPUs (AMD EPYC, Intel Xeon)."]}